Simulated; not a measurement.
{"formula": "BaLa2O4", "space_group": "Fd-3m", "property": "large polarons", "method": {"name": "r²SCAN, by Fröhlich's model and Feynman's solution of it, from the band masses, the Born charges and the vibrations at Γ", "program": "dft", "known_error": "In our tests on six simple semiconductors and halides, the electrons' coupling lay within 20% of the value that follows from measurements in five (listed by Devreese, arXiv:cond-mat/0004497) and was half of it in CuCl (whose measured phonon we took from memory), and holes, edges of d or f bands and compounds of Pb, Bi or Po weren't tested."}, "notes": ["Masses are in electron masses, at the polar phonons' energy from each band edge, and α is the Fröhlich coupling. The model leaves out short-range forces, which can trap a carrier whatever its α.", "The remaining notes are on the crystal's structure and ground state.", "The gap in r²SCAN is typically 20 to 30% too narrow, by our tests."], "caution": "The crystal's structure or ground state is in some doubt; see the notes after the results.", "values": {"electron_frohlich_coupling": 2.43, "electron_polaron_binding_meV": 144, "electron_polaron_mass_m_e": 0.86, "hole_frohlich_coupling": 4.0, "hole_polaron_binding_meV": 242, "hole_polaron_mass_m_e": 3.7, "mean_longitudinal_polar_phonon_meV": 57}, "structure": {"origin_choice": 2, "cell": {"a": 10.492}, "sites": [["Ba", "8a", 0.125, 0.125, 0.125], ["La", "16d", 0.5, 0.5, 0.5], ["O", "32e", 0.2679, 0.2679, 0.2679]], "relaxed_in": "r²SCAN", "starting_structure": "a calculated one from the Materials Project"}, "ground_state": {"method": "r²SCAN", "program": "dft", "energy_above_hull_meV_per_atom": 22, "magnetic_order": "none"}, "notes_on_the_results": {"notes": ["ε∞ is 3.71 and ε₀ is 18.3, and 1/ε∞ − 1/ε₀, as a mean over directions, is 0.215. The longitudinal polar modes that screen most lie at about 61 meV.", "Electrons, at Γ: the conductivity mass is 0.53, and α uses ⟨√m⟩² = 0.53. Summed over the polar modes, α is 2.43, and with a mean phonon of 57 meV the length √(ħ/2mω) is 11.2 Å. The polaron is bound by 144 meV, and its mass is 0.86.", "Holes, at Γ: the conductivity mass is 1.5, and α uses ⟨√m⟩² = 1.4, over 3 bands. Summed over the polar modes, α is 4.00, and with a mean phonon of 57 meV the length √(ħ/2mω) is 6.8 Å. The polaron is bound by 242 meV, and its mass is 3.7. The bands' mixing, which is left out, would make the polaron heavier. Another valley at X, 0.06 eV further from the gap, is left out.", "The remaining notes are on the crystal's structure and ground state.", "The crystal lies 22 meV per atom above another structure of this formula, one from the Materials Project in space group Pnma."]}, "run_times": {"this_property": ["r²SCAN DFPT Γ-point phonons, permittivity and Born charges with their ground state (14 atoms, 3×3×3 k-mesh, further k-points of its own for the field's response): 16 s on 16 vCPUs (AMD EPYC).", "r²SCAN single point with band energies, 4 runs (14 atoms, 3×3×3 k-mesh): from 7 s (bands at 6 k-points) to 16 s (bands at 49 k-points) on 4 vCPUs (AMD EPYC), summing to 37 s.", "Together these used 6.7 vCPU-minutes."]}}